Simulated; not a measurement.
{"what": "The passage of one Mn atom through monolayer 1T-SnS₂ with one S vacancy in the upper face.", "series": ["Metals through monolayer 1T-SnS₂ with one S vacancy in the upper face (the metal changes)", "Mn through openings in monolayer 1T-SnS₂ (the opening changes)", "Mn through sheets with one chalcogen vacancy in the upper face (the sheet changes)"], "method": "Plane-wave PAW DFT in our DFT code, with a smooth cutoff about 480 eV, Gaussian smearing of 0.01 eV, a dipole correction and a search for lower electronic states at each minimum and top. Structures, and every value that names no other method, are from r²SCAN+rVV10 on Γ alone, at its own lattice constant. The values of HSE06+rVV10, rev-vdW-DF2, RPBE are single points at those structures, and not their own minima or saddles. HSE06's rVV10 has our DFT code's own fitted damping. RPBE has no dispersion. Each value under energies includes the change that r²SCAN+rVV10 gave on a Γ-centred 3×3 k-mesh. The periodic cell is neutral, with one guest, and the sheet free-standing, with no substrate, metal film or field. Energies are static, with no zero-point or thermal terms, and with collinear spin and no spin–orbit coupling.", "search": "The learned potential PET-MAD-S 1.6 proposed the structures: it dropped the atom on up to ten spots of each face (or of one, where they're alike) and put it at 16 random places in the sheet, all within 2.7 Å of the defect's middle, and relaxed 14 ways through, of which 3 had their minima relaxed in DFT. The minima and tops given here were then relaxed in r²SCAN+rVV10, with every atom free and the cell fixed, the tops by a climbing elastic band. The atom was also dropped into the widest channel, and straight over the potential's best landing, in r²SCAN+rVV10 itself. The path is the lowest over all those hops, which may be joined through copies by symmetry. Hops that looked far lower than the highest weren't climbed. No path was tried on which the atom stays behind in place of one of the sheet's, so a lower route may exist. Bands were split at their relaxed dips, which then count as stops.", "lab_check": "The barriers are unchecked, as we found no measured one for a metal's passage through a known opening. Against related measurements, mostly on supported sheets or bulk crystals, r²SCAN+rVV10 missed two of our marks. Taking a top under the free atom's energy plus 0.3 eV as passable, it gave 4 of 5 reported outcomes (3 of them inferred with DFT's help), but not the only one that was blocked, Au at bilayer silica. For K on graphene it gave a binding 46% (0.46 eV) stronger, and a height just over 7% lower, than those on graphite, against marks of 25% and 7%. It met our marks on 6 bond lengths in graphene's holes (1.2% off on average; 4 are EXAFS fits of N-doped carbon powders) and on adatoms' sites and magnetism (5 of 6 right, but not Co's site).", "known_errors": "The search can miss a lower path or minimum. A second one, with other random starts and twice the effort, moved 5 of 58 random cases' barriers by over 0.1 eV: one down by 0.4 eV (53%), and four up by 8 to 14%. Another learned potential led DFT to a barrier over 0.1 eV lower in 2 of 27 (by 4 to 5%), and to such a deeper minimum in 1 of 28 (by 7% of its binding). Cells about twice as large moved 10 barriers by 0.05 eV on average (1.5% of their mean, but 45% of the smallest), and their binding energies by up to 7%, though the cases that depend most on the k-mesh weren't among them. In 4 cases VASP, on the same structures, differed by up to 0.02 eV in the barrier (at most 8%) and up to 0.13 eV in the binding energy (29% of that one).", "definitions": "A minimum counts if the guest has pulled none of the sheet's atoms from its place and lies within 3.5 Å of the defect's axis, or else only where no other was found. A landing is the lowest such one that an atom dropped from that side relaxed into, which can lie within the sheet, or at which the proposed paths stopped at over 2.0 Å from the middle on that side, if the way from there has the same top. A barrier is the path's top over that landing, so it leaves out the energy to get away again afterwards. The binding energy is the free atom's and the empty sheet's, less that of the deepest minimum that counts, which needn't lie on the path. A height is over the sheet's middle plane, as that lies about the atom. The solid metal is Mn started in its antiferromagnetic γ form, which in r²SCAN+rVV10 slides to bcc. An atom is out of its place if it has lost over half of its bonds or, except at a landing, if the guest has taken its site. Such exchanges weren't searched for, and can lie much deeper.", "doubts": ["Some of these results are doubtful; see the notes after them."], "empty_sheet": {"cell": "Sn16S31", "unstrained_lattice_constant_A": 3.655, "faces_are_alike": false, "widest_straight_channel_radius_to_the_nuclei_A": 1.97, "cell_moment_muB": {"r²SCAN+rVV10": 0.0, "HSE06+rVV10": 0.0, "rev-vdW-DF2": 0.0, "RPBE": 0.0}, "highest_filled_and_lowest_empty_level_from_the_upper_vacuum_eV": {"r²SCAN+rVV10": [-6.21, -5.1], "HSE06+rVV10": [-6.47, -4.92]}, "about": "This is the lowest form that was found from starts near the plain cut. One whose atoms have hopped to other sites could be lower.", "largest_move_as_the_opening_relaxed_A": 0.54}, "free_atom_moment_muB": {"r²SCAN+rVV10": 5.0, "HSE06+rVV10": 5.0, "rev-vdW-DF2": 5.0, "RPBE": 5.0}, "outcome": "A trap lies on the path, out of which the atom has to climb about 1.9 eV in r²SCAN+rVV10, more than the barrier from above. On the way from below the atom meets a trap, out of which it has to climb about 1.8 eV in r²SCAN+rVV10, more than the barrier from that side. In r²SCAN+rVV10 the cell's moment is 5 μB at the upper landing and 3 at the top, so the barrier assumes that the spin changes freely on the way.", "energies": {"barrier_from_above_eV": {"r²SCAN+rVV10": 0.85, "HSE06+rVV10": 1.3, "rev-vdW-DF2": 0.28, "RPBE": 0.41}, "barrier_from_below_eV": {"r²SCAN+rVV10": 1.54, "HSE06+rVV10": 1.7, "rev-vdW-DF2": 1.03, "RPBE": 1.06}, "binding_energy_eV": {"r²SCAN+rVV10": 4.34, "HSE06+rVV10": 3.46, "rev-vdW-DF2": 4.61, "RPBE": 3.93}, "top_over_the_free_atom_eV": {"r²SCAN+rVV10": -2.38, "HSE06+rVV10": -1.62, "rev-vdW-DF2": -2.9, "RPBE": -2.28}, "top_over_the_deepest_minimum_eV": {"r²SCAN+rVV10": 1.97, "HSE06+rVV10": 1.84, "rev-vdW-DF2": 1.71, "RPBE": 1.65}, "deepest_minimum_over_the_solid_metal_eV": {"r²SCAN+rVV10": -0.89}, "top_over_the_solid_metal_eV": {"r²SCAN+rVV10": 1.08}, "deepest_minimum_over_an_adatom_on_the_perfect_sheet_eV": {"r²SCAN+rVV10": -1.07, "HSE06+rVV10": -0.63, "rev-vdW-DF2": -1.19, "RPBE": -1.1}, "top_over_an_adatom_on_the_perfect_sheet_eV": {"r²SCAN+rVV10": 0.9, "HSE06+rVV10": 1.21, "rev-vdW-DF2": 0.52, "RPBE": 0.55}}, "landing_from_above": {"nearest_neighbours_A": {"S": [2.27, 2.28], "Sn": [2.67]}, "guest_hirshfeld_moment_muB": 4.43, "guest_bader_charge_e": 1.04, "sheet_bonds_opened": ["S–Sn from 2.54 to 3.49 Å", "S–Sn from 2.57 to 3.43 Å"], "largest_move_of_a_sheet_atom_A": 0.66, "cell_moment_muB": {"r²SCAN+rVV10": 5.0, "HSE06+rVV10": 5.0, "rev-vdW-DF2": 5.0, "RPBE": 5.0}, "highest_filled_and_lowest_empty_level_from_the_upper_vacuum_eV": {"r²SCAN+rVV10": [-5.53, -4.84], "HSE06+rVV10": [-5.77, -4.64]}}, "deepest_minimum": {"nearest_neighbours_A": {"S": [2.32, 2.32, 2.32], "Sn": [2.55, 2.56, 2.56]}, "guest_hirshfeld_moment_muB": 2.96, "guest_bader_charge_e": 0.85, "sheet_bonds_opened": ["S–Sn from 2.44 to 2.97 Å", "S–Sn from 2.44 to 2.97 Å"], "largest_move_of_a_sheet_atom_A": 0.62, "cell_moment_muB": {"r²SCAN+rVV10": 3.0, "HSE06+rVV10": 3.0, "rev-vdW-DF2": 3.0, "RPBE": 3.0}, "highest_filled_and_lowest_empty_level_from_the_upper_vacuum_eV": {"r²SCAN+rVV10": [-6.17, -5.0], "HSE06+rVV10": [-6.42, -4.8]}}, "top_of_the_path": {"nearest_neighbours_A": {"S": [2.24, 2.27, 2.31], "Sn": [2.59, 2.59]}, "guest_hirshfeld_moment_muB": 3.38, "guest_bader_charge_e": 0.99, "sheet_bonds_opened": ["S–Sn from 2.70 to 4.42 Å", "S–Sn from 2.44 to 3.18 Å", "S–Sn from 2.54 to 3.09 Å", "S–Sn from 2.55 to 3.11 Å", "S–Sn from 2.55 to 3.09 Å"], "largest_move_of_a_sheet_atom_A": 2.83, "cell_moment_muB": {"r²SCAN+rVV10": 3.0, "HSE06+rVV10": 3.0, "rev-vdW-DF2": 3.0, "RPBE": 3.0}, "highest_filled_and_lowest_empty_level_from_the_upper_vacuum_eV": {"r²SCAN+rVV10": [-5.79, -5.47], "HSE06+rVV10": [-6.09, -5.41]}, "energy_of_bending_the_sheet_alone_eV": 4.22}, "lower_minimum_with_an_atom_of_the_sheet_out_of_its_place": {"under_the_deepest_that_counts_eV": 0.1, "from_the_axis_A": 2.27, "nearest_neighbours_A": {"S": [2.45, 2.47, 2.59, 2.62, 2.64]}, "sheet_bonds_opened": ["S–Sn from 2.70 to 4.94 Å", "S–Sn from 2.70 to 5.01 Å"]}, "structures": {"about": "Cartesian positions in Å, from r²SCAN+rVV10, of the guest and of 24 of the sheet's atoms about its way.", "cell": [[14.62, 0.0, 0.0], [-7.31, 12.662, 0.0], [0.0, 0.0, 17.0]], "empty": ["Sn -1.66 0.96 0.51", "S -1.89 -1.12 -1.50", "S -1.78 3.39 1.67", "S -3.45 1.99 -1.14", "Sn 1.84 -5.31 -0.04", "Sn -0.08 -2.30 -0.35", "S 1.70 -3.05 1.30", "S 0.00 -4.39 -1.63", "Sn 1.95 1.22 -0.35", "S 3.49 0.05 1.30", "S 1.73 -1.00 -1.58", "Sn -0.02 4.22 0.03", "S 1.86 3.09 1.40", "S 0.03 2.20 -1.50", "Sn 3.62 -2.09 -0.10", "S 3.64 -4.22 -1.51", "Sn 5.52 1.06 -0.05", "S 5.47 -1.04 -1.51", "Sn 3.67 4.26 -0.01", "S 3.81 2.20 -1.63", "S 1.82 5.29 -1.45", "S -3.83 -0.15 1.67", "Sn -3.67 -2.10 0.03", "S -1.75 -3.16 1.40"], "landing_from_above": ["Mn 0.00 -2.58 2.00", "Sn -1.71 0.97 0.34", "S -2.11 -1.13 -1.68", "S -1.75 3.32 1.59", "S -3.52 2.03 -1.24", "Sn 1.84 -5.30 0.10", "Sn -0.08 -1.89 -0.57", "S 2.14 -3.29 1.72", "S 0.00 -4.29 -1.40", "Sn 1.99 1.22 -0.50", "S 3.44 0.07 1.25", "S 1.93 -1.00 -1.76", "Sn -0.01 4.21 -0.04", "S 1.85 3.05 1.31", "S 0.05 2.18 -1.61", "Sn 3.66 -2.09 -0.05", "S 3.61 -4.23 -1.42", "Sn 5.53 1.07 -0.08", "S 5.47 -1.05 -1.52", "Sn 3.67 4.27 -0.04", "S 3.86 2.23 -1.69", "S 1.83 5.31 -1.48", "S -3.83 -0.11 1.62", "Sn -3.71 -2.08 0.04", "S -2.14 -3.33 1.77"], "deepest_minimum": ["Mn 0.00 0.00 -0.97", "Sn -1.95 1.12 0.25", "S -1.90 -1.10 -1.72", "S -1.81 3.26 1.53", "S -3.62 2.09 -1.36", "Sn 1.84 -5.30 0.02", "Sn 0.00 -2.24 0.25", "S 1.92 -3.20 1.54", "S 0.00 -4.17 -1.36", "Sn 1.95 1.12 0.25", "S 3.73 -0.06 1.53", "S 1.90 -1.10 -1.72", "Sn 0.00 4.18 -0.11", "S 1.81 3.26 1.53", "S 0.00 2.20 -1.72", "Sn 3.62 -2.09 -0.10", "S 3.63 -4.25 -1.50", "Sn 5.51 1.05 0.02", "S 5.49 -1.02 -1.50", "Sn 3.67 4.24 0.02", "S 3.61 2.09 -1.36", "S 1.86 5.26 -1.50", "S -3.73 -0.06 1.53", "Sn -3.62 -2.09 -0.11", "S -1.92 -3.20 1.54"], "top_of_the_path": ["Mn 0.26 -0.07 -1.11", "Sn -1.99 1.86 -2.16", "S -1.85 -0.60 -1.68", "S -1.82 2.63 0.49", "S -4.45 2.30 -1.80", "Sn 1.84 -5.31 0.08", "Sn 0.02 -2.23 0.31", "S 1.91 -3.22 1.60", "S -0.04 -4.15 -1.28", "Sn 2.01 1.12 0.38", "S 3.70 -0.12 1.72", "S 2.16 -1.17 -1.69", "Sn 0.01 4.16 -0.25", "S 1.72 3.28 1.57", "S 0.61 2.07 -1.90", "Sn 3.69 -2.14 0.03", "S 3.63 -4.26 -1.44", "Sn 5.53 1.04 0.30", "S 5.54 -1.03 -1.30", "Sn 3.69 4.23 0.19", "S 3.71 2.06 -1.16", "S 1.96 5.28 -1.45", "S -3.66 0.00 1.48", "Sn -3.78 -2.07 0.23", "S -1.88 -3.13 1.65"]}, "notes_on_the_results": {"doubts": ["The finer k-mesh moved r²SCAN+rVV10's barrier from 0.69 to 0.85 eV, so it probably depends on the cell's size too."]}, "run_times": ["relaxation with r²SCAN+rVV10 in our DFT code (3 atoms): 7 s on 8 vCPUs (AMD EPYC).", "starting structures, relaxed by the learned potential PET-MAD-S 1.6 (47 atoms): 28 s on 4 vCPUs (AMD EPYC).", "r²SCAN+rVV10 relaxations in our DFT code, with searches for lower electronic states, 49 runs (47 to 48 atoms): 24 to 846 s each on 16 vCPUs (AMD EPYC, AMD EPYC 9755, Intel Xeon, Intel Xeon Platinum 8259CL).", "a search for resting places and paths, by the learned potential PET-MAD-S 1.6 (48 atoms): 1,336 s on 8 vCPUs (Intel Xeon).", "r²SCAN+rVV10 climbing elastic band in our DFT code, with a search for lower electronic states at its top, 20 runs (48 atoms): 351 to 2,304 s each on 16 vCPUs (AMD EPYC, AMD EPYC 9755, Intel Xeon).", "single points in our DFT code, with searches for lower electronic states, by r²SCAN+rVV10, rev-vdW-DF2, RPBE, 6 runs (1 to 48 atoms): 38 to 466 s each on 16 vCPUs (AMD EPYC, AMD EPYC 9755, Intel Xeon, Intel Xeon 6975P-C).", "HSE06+rVV10 single point in our DFT code, started from r²SCAN+rVV10's, with searches for lower electronic states, 2 runs (48 atoms): 706 to 735 s each on 16 vCPUs (Intel Xeon).", "HSE06+rVV10 single point in our DFT code, started from r²SCAN+rVV10's, with searches for lower electronic states, 2 runs (48 atoms): 22 to 26 s each on one H100.", "single points in our DFT code, with searches for lower electronic states, by r²SCAN+rVV10 (47 atoms): 86 s on 16 vCPUs (Intel Xeon 6975P-C).", "HSE06+rVV10 single point in our DFT code, started from r²SCAN+rVV10's, with searches for lower electronic states, 2 runs (1 to 47 atoms): 14 to 25 s each on one H200.", "r²SCAN+rVV10 relaxation of the solid metal in our DFT code (2 atoms): 13 s on 8 vCPUs (AMD EPYC)."]}